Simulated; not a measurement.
{"formula": "Ta2AuZn", "space_group": "Cmm2", "property": "electric field gradients and quadrupole couplings", "method": {"name": "r²SCAN", "program": "dft", "known_error": "These runs use's own PAW data, which differ from the ground state's."}, "notes": ["The gradients are for atoms at rest. Vzz is the tensor's principal value of largest size. A coupling is the size of eQVzz/h, for the isotope's tabulated quadrupole moment Q (Stone, IAEA, INDC(NDS)-0833, 2021). A site's number counts its element's sites in the structure's order.", "Spin–orbit coupling is left out, which can move the gradients at and beside Ta and Au. In our tests it moved some heavy elements' by next to nothing, and Bi's in Bi₂Se₃ by over half."], "caution": "Some of these results are doubtful; see the notes after them.", "values": {"sites": {"Ta1": {"Vzz_1e21_V_per_m2": 9.67, "asymmetry": 0.13, "isotope": "181Ta", "quadrupole_coupling_size_MHz": 741, "highest_NQR_line_MHz": 158}, "Ta2": {"Vzz_1e21_V_per_m2": 4.62, "asymmetry": 0.96, "isotope": "181Ta", "quadrupole_coupling_size_MHz": 354, "highest_NQR_line_MHz": 68.2}, "Au": {"Vzz_1e21_V_per_m2": -7.85, "asymmetry": 0.95, "Vzz_axis": "along c", "isotope": "197Au", "quadrupole_coupling_size_MHz": 104, "highest_NQR_line_MHz": 59.2}, "Zn": {"Vzz_1e21_V_per_m2": -3.11, "asymmetry": 0.45, "isotope": "67Zn", "quadrupole_coupling_size_MHz": 9.18, "highest_NQR_line_MHz": 2.66}}}, "structure": {"cell": {"a": 3.667, "b": 4.29, "c": 8.532}, "sites": [["Ta", "2a", 0, 0, 0], ["Ta", "2b", 0, 0.5, 0.2654], ["Au", "2a", 0, 0, 0.5217], ["Zn", "2b", 0, 0.5, 0.7563]], "relaxed_in": "r²SCAN", "starting_structure": "a calculated one from the Alexandria database"}, "ground_state": {"method": "r²SCAN", "program": "dft", "energy_above_hull_meV_per_atom": 79, "magnetic_order": "none"}, "notes_on_the_results": {"notes": ["By Löwdin's projections in the DFT code, Au's d orbitals hold 9.65 electrons, and dxy + dx²−y² − (dxz + dyz)/2 − dz² is +0.03, with z along the axis of Vzz. These counts move charge from anions to cations, so they compare only between sites with like neighbours, and to about 0.03 electron. A positive imbalance makes Vzz more positive, but uneven p orbitals, which aren't counted, often outweigh it.", "The gradient at Au is less sure than the known error says. Those of linear gold(I) were 11 to 38% too small, and those of square-planar gold(III) up to 1.9 mm/s off, most of all where the measured one is near zero.", "At Ta1, Ta2 and Zn, a coarser mesh of k-points may change the gradient by up to a quarter, or by 0.04 × 10²¹ V/m² where it is small.", "Where the asymmetry is near 1, Vzz's sign and axis say little."]}, "run_times": {"this_property": ["r²SCAN single point with electric field gradients (4 atoms, 15,376 k-points): 2.2 min on 16 vCPUs (Intel Xeon).", "r²SCAN single point with electric field gradients on a coarser k-mesh as a check (4 atoms, 5,808 k-points): 2.9 min on 4 vCPUs (Intel Xeon).", "r²SCAN single point (4 atoms, 3,240 k-points): 61 s on 4 vCPUs (AMD EPYC).", "Together these used 51 vCPU-minutes."]}}